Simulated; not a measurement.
{"formula": "C2H7ClN4S", "space_group": "P2_1/c", "property": "orbital make-up of the electronic states", "method": {"name": "r²SCAN+rVV10, with Löwdin's projections of the states", "program": "our DFT code", "known_error": "In our tests on 61 crystals, our DFT code and VASP agreed within 0.05 eV on a centre and 1 point on a share nine times in ten, but another choice of orbitals often changes a share by 10 to 60% of itself, and typically moves a centre by 0.1 eV, or by 0.3 for an early metal's d and 0.7 for a metal's p."}, "notes": ["Our DFT code projects the states on free atoms' orbitals, made orthogonal by Löwdin's method, and our own script averages over energy, so counts and shares are approximate.", "A shell's centre is the mean energy of the middle 80% of its filled states, over all its element's atoms, and its marks are the means around their 10% and 90% points. Its count includes its share of the bonds, so a formally empty shell has one too.", "Energies are from the valence-band top, and states are counted down to −12 eV. A shell may have gaps between its marks, so its centre is a mean and needn't be a level. Weight in a distant band can pull a mark far out, and the centre too.", "The shares of the highest filled and the lowest empty state are means over any states that are degenerate with them. Those within 0.3 eV can differ, since a flatter band nearby can outweigh that state.", "The rest of the states lies in shells that aren't named, such as most elements' outer s, or in no orbital, as between the atoms.", "The remaining notes are on the crystal's structure and ground state.", "In a crystal of molecules, the gap in r²SCAN+rVV10 was typically 35 to 45% narrower than by G₀W₀ in our tests."], "caution": "Some of these results are doubtful; see the notes after them.", "structure": {"cell": {"a": 6.499, "b": 6.49, "c": 14.72, "beta": 90.63}, "sites": [["C", "4e", 0.0088, 0.239, 0.0339], ["C", "4e", 0.245, 0.2093, 0.1676], ["H", "4e", 0.1254, 0.7358, 0.0901], ["H", "4e", 0.1408, 0.1972, 0.4119], ["H", "4e", 0.1503, 0.6355, 0.3592], ["H", "4e", 0.2934, 0.6757, 0.4617], ["H", "4e", 0.3113, 0.198, 0.5371], ["H", "4e", 0.4677, 0.2224, 0.7596], ["H", "4e", 0.4821, 0.084, 0.6579], ["N", "4e", 0.007, 0.2161, 0.4461], ["N", "4e", 0.162, 0.6897, 0.424], ["N", "4e", 0.1934, 0.2451, 0.5781], ["N", "4e", 0.4212, 0.2034, 0.6939], ["S", "4e", 0.1104, 0.0503, 0.234], ["Cl", "4e", 0.4931, 0.736, 0.085]], "relaxed_in": "r²SCAN+rVV10", "starting_structure": "a measured one from the Crystallography Open Database"}, "values": {"filled_shells": {"C 2p": {"electrons_per_atom": 1.8, "centre_eV": -6.72, "lower_mark_eV": -10.0, "upper_mark_eV": -4.3}, "H 1s": {"electrons_per_atom": 0.5, "centre_eV": -8.26, "lower_mark_eV": -10.5, "upper_mark_eV": -5.8}, "N 2p": {"electrons_per_atom": 3.8, "centre_eV": -6.09, "lower_mark_eV": -10.1, "upper_mark_eV": -1.6}, "S 3p": {"electrons_per_atom": 4.4, "centre_eV": -1.44, "lower_mark_eV": -4.8, "upper_mark_eV": -0.2}, "Cl 3p": {"electrons_per_atom": 5.7, "centre_eV": -1.75, "lower_mark_eV": -2.2, "upper_mark_eV": -1.3}}, "shares_within_0.3_eV_of_the_valence_band_top_percent": {"S 3p": 79, "N 2p": 13, "Cl 3p": 3, "C 2p": 2, "H 1s": 1, "the rest": 2}, "shares_within_0.3_eV_of_the_conduction_band_bottom_percent": {"C 2p": 49, "N 2p": 27, "S 3p": 14, "H 1s": 2, "the rest": 8}, "shares_of_the_highest_filled_state_percent": {"S 3p": 74, "N 2p": 18, "Cl 3p": 3, "C 2p": 3, "the rest": 2}, "shares_of_the_lowest_empty_state_percent": {"C 2p": 52, "N 2p": 28, "S 3p": 12, "H 1s": 2, "the rest": 7}}, "ground_state": {"method": "r²SCAN+rVV10", "program": "our DFT code", "energy_above_hull_meV_per_atom": 52, "magnetic_order": "none"}, "notes_on_the_results": {"notes": ["What a shell has below the lowest energy that is counted, as in the 2s bands of N, O and F, is left out, so its count can be short. That limit may run through a band here, so the marks and centres of H 1s and N 2p may depend on it.", "The remaining notes are on the crystal's structure and ground state.", "Its volume ends 5% smaller than in the measured structure from which it began. The calculation leaves out thermal and zero-point expansion."]}, "run_times": {"this_property": ["Our DFT code, r²SCAN+rVV10 single point with density of states (60 atoms, 48 k-points, 324-point k-mesh for the density of states): 1.8 min on 16 vCPUs (AMD EPYC)."]}}